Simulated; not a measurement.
{"formula": "CaV4O8", "space_group": "Cm", "property": "electronic permittivity and Born charges", "method": {"name": "HSE06 perturbation theory, with the ions held, on the structure from r²SCAN+U (U = 1 eV on V), in its magnetic order", "program": "dft", "known_error": "In our tests of HSE06 on 15 magnetic insulators, beside four in which it gave no value or didn't finish, the electronic permittivity was typically 6% from the measured one, and no crystal's mean error was much over 10%, except in two compounds of Eu, whose values were 20 and 51% too high."}, "notes": ["The indices and the reflectance, at normal incidence, hold well below the gap and above the vibrations, and the polarisability is by Clausius and Mossotti's relation. A single permittivity is a mean over directions, and the single index and the reflectance follow from the mean electronic permittivity. The principal indices are listed lowest first, and the birefringence is their spread.", "Tensors have x along a and y in the plane of a and b, and a Born tensor is that of the atom at its site's listed position, with a row for each direction of the field. An element's sites are numbered in the structure's order.", "The structure's stability wasn't tested in HSE06.", "The remaining notes are on the crystal's structure and ground state.", "In our tests on oxides, the gap in r²SCAN with a U missed measured ones by 0.5 eV on average, and was about as often too wide as too narrow.", "r²SCAN+U can choose the wrong magnetic order, or give one to a crystal that really has none."], "caution": "Some of these results are doubtful; see the notes after them.", "values": {"electronic_permittivity": 6.44, "refractive_index": 2.54, "principal_refractive_indices": [2.337, 2.528, 2.735], "birefringence": 0.398, "reflectance_below_the_gap": 0.189, "electronic_polarisability_Å3_per_formula_unit": 22.4, "electronic_permittivity_tensor": [[6.28, 0, 0.99], [0, 6.39, 0], [0.99, 0, 6.66]], "born_charges_e": [{"site": "Ca", "mean": 2.56, "tensor": [[2.85, 0, -0.54], [0, 2.31, 0], [-0.08, 0, 2.51]]}, {"site": "V1", "mean": 3.88, "tensor": [[2.12, 0, 1.35], [0, 3.99, 0], [0.16, 0, 5.54]]}, {"site": "V2", "mean": 4.93, "tensor": [[6.83, 0, -2.68], [0, 5.49, 0], [0.57, 0, 2.46]]}, {"site": "V3", "mean": 2.96, "tensor": [[3.51, 0, -0.65], [0, 2.81, 0], [-1.82, 0, 2.56]]}, {"site": "V4", "mean": 3.98, "tensor": [[3.04, 0, -0.58], [0, 5.3, 0], [-0.1, 0, 3.61]]}, {"site": "O1", "mean": -2.59, "tensor": [[-4.54, 0, 0.67], [0, -1.96, 0], [-0.69, 0, -1.28]]}, {"site": "O2", "mean": -2.38, "tensor": [[-1.3, 0, -0.25], [0, -2.59, 0], [0, 0, -3.26]]}, {"site": "O3", "mean": -2.62, "tensor": [[-3.51, 0, 2.72], [0, -2.77, 0], [0.42, 0, -1.57]]}, {"site": "O4", "mean": -2.52, "tensor": [[-1.1, 0, 0.22], [0, -2.72, 0], [2.2, 0, -3.74]]}, {"site": "O5", "mean": -2.79, "tensor": [[-2.32, 0, -0.58], [0, -2.28, 0], [-0.19, 0, -3.78]]}, {"site": "O6", "mean": -2.3, "tensor": [[-2.91, 0, 0.9], [0, -2.47, 0], [-0.38, 0, -1.5]]}, {"site": "O7", "mean": -2.58, "tensor": [[-2.33, 0, -1.37], [0, -3.24, 0], [-1.11, 0, -2.17]]}, {"site": "O8", "mean": -0.52, "tensor": [[-0.32, 0, 0.82], [0, -1.87, 0], [1.03, 0, 0.62]]}]}, "structure": {"cell": {"a": 13.372, "b": 3.05, "c": 9.627, "beta": 132.2}, "sites": [["Ca", "2a", 0, 0, 0], ["V", "2a", 0.0711, 0, 0.7315], ["V", "2a", 0.2614, 0, 0.4063], ["V", "2a", 0.576, 0, 0.421], ["V", "2a", 0.7708, 0, 0.0886], ["O", "2a", 0.2099, 0, 0.5372], ["O", "2a", 0.2714, 0, 0.9575], ["O", "2a", 0.2433, 0, 0.1955], ["O", "2a", 0.5843, 0, 0.6204], ["O", "2a", 0.5657, 0, 0.8818], ["O", "2a", 0.6105, 0, 0.247], ["O", "2a", 0.8758, 0, 0.529], ["O", "2a", 0.9507, 0, 0.282]], "relaxed_in": "r²SCAN+U (U = 1 eV on V)", "starting_structure": "a calculated one from the Materials Project"}, "ground_state": {"method": "r²SCAN+U", "program": "dft", "energy_above_hull_meV_per_atom": 99, "magnetic_order": "antiferromagnetic", "kind_of_order_is_decided_in_this_method": false}, "notes_on_the_results": {"notes": ["For one entry of the Born tensor of the site O2, r²SCAN+U gives −0.47 e and HSE06 gives −2.59 e. So large a difference is rare in our runs, and either calculation's Born charges may be far off, as may any figure that rests on them.", "Where the gap without exact exchange is narrow or closed, as it is here, HSE06's electronic permittivity can be far off.", "The remaining notes are on the crystal's structure and ground state.", "The crystal's relaxation moved far from the starting structure."]}, "run_times": {"this_property": ["HSE06 single point (26 atoms, 48 k-points, spin-polarised): 25 min on 16 vCPUs (AMD EPYC).", "HSE06 DFPT permittivity and Born charges with their ground state (26 atoms, 48 k-points, spin-polarised): 2.6 h on 32 vCPUs (AMD EPYC).", "Together these used 90 vCPU-hours."]}}